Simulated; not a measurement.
{"formula": "C7H5NO5Sr", "space_group": "P-1", "property": "Seebeck coefficient against doping and temperature", "of": {"carriers": "holes"}, "method": {"name": "Boltzmann equation at a constant relaxation time, on r²SCAN's bands with spin–orbit coupling and without rVV10", "program": "The DFT code and BoltzTraP2 26.3.1", "known_error": "In our only tests with gaps over 1 eV in r²SCAN, on three oxides and TiCoSb, whose gaps reach 2.2 eV, it fell short of all 14 measured coefficients, typically by a third. Our checks add no k-points between the lines that a note describes, so a value can occasionally be off by several times what they show, above all where many bands cross near an edge, as in a supercell."}, "notes": ["Each mass is that of one parabolic band with as many holes and the same conductivity or Seebeck coefficient.", "The values without an axis are for grains of all orientations side by side. In so low a symmetry the axes are the conductivity's principal ones, which are found anew at each doping and temperature.", "While one sign of carrier conducts, the coefficient depends on how the relaxation time changes with energy, and not on its length. The second set of values has scattering in proportion to the density of states, which in doped crystals missed measurements by more, nearly always falling short, and sometimes had the wrong sign.", "Doping only moves the Fermi level in the static crystal's bands, which is crude at 10²¹ per cm³. Phonon drag and polarons are left out, and whether the crystal can be so doped or so heated isn't calculated.", "The remaining notes are on the crystal's structure and ground state.", "The gap in r²SCAN+rVV10 is typically 20 to 30% too narrow, by our tests."], "caution": "Some of these results are doubtful; see the notes after them.", "values": {"net_doping_per_cm3": [1e+18, 1e+19, 1e+20, 1e+21], "seebeck_coefficient_microvolt_per_K": {"300 K": [728, 529, 331, 136], "600 K": [789, 590, 392, 195], "900 K": [830, 632, 433, 236]}, "seebeck_coefficient_with_scattering_by_density_of_states_microvolt_per_K": {"300 K": [692, 494, 297, 110], "600 K": [762, 564, 366, 169], "900 K": [807, 609, 410, 214]}, "seebeck_coefficient_by_axis_microvolt_per_K": {"best conducting": {"300 K": [728, 530, 332, 138], "600 K": [786, 588, 389, 191], "900 K": [830, 631, 433, 237]}, "second": {"300 K": [728, 530, 331, 136], "600 K": [795, 597, 399, 204], "900 K": [831, 633, 434, 235]}, "third": {"300 K": [723, 525, 327, 130], "600 K": [782, 583, 385, 184], "900 K": [829, 630, 432, 236]}}, "conductivity_over_relaxation_time_1e18_per_ohm_m_s": {"300 K": [0.0033, 0.033, 0.33, 2.7], "600 K": [0.0019, 0.019, 0.19, 1.7], "900 K": [0.0013, 0.013, 0.13, 1.2]}, "conductivity_over_relaxation_time_by_axis_1e18_per_ohm_m_s": {"best conducting": {"300 K": [0.0052, 0.052, 0.51, 4.3], "600 K": [0.003, 0.03, 0.29, 2.6], "900 K": [0.002, 0.02, 0.2, 1.8]}, "second": {"300 K": [0.0034, 0.034, 0.33, 2.7], "600 K": [0.002, 0.02, 0.2, 1.8], "900 K": [0.0014, 0.014, 0.14, 1.3]}, "third": {"300 K": [0.0015, 0.014, 0.14, 1.1], "600 K": [0.00081, 0.0081, 0.08, 0.69], "900 K": [0.00054, 0.0054, 0.053, 0.48]}}, "fermi_level_below_the_valence_band_top_eV": {"300 K": [-0.17, -0.11, -0.05, 0.02], "600 K": [-0.39, -0.27, -0.15, -0.03], "900 K": [-0.63, -0.45, -0.28, -0.09]}, "conductivity_mass_in_electron_masses": {"300 K": [8.5, 8.5, 8.6, 10], "600 K": [15, 15, 15, 17], "900 K": [21, 21, 22, 23]}, "seebeck_mass_in_electron_masses": {"300 K": [6.1, 6.1, 6.1, 5.3], "600 K": [4.9, 4.9, 4.9, 4.6], "900 K": [4.5, 4.5, 4.5, 4.4]}, "highest_power_factor_over_relaxation_time_1e10_W_per_m_K2_s": {"300 K": 5.7, "600 K": 6.4, "900 K": 6.7}, "doping_at_that_power_factor_per_cm3": {"300 K": 5e+20, "600 K": 1e+21, "900 K": 1e+21}, "seebeck_coefficient_at_that_power_factor_microvolt_per_K": {"300 K": 191, "600 K": 195, "900 K": 236}, "gap_of_these_bands_eV": 3.38}, "structure": {"cell": {"a": 6.377, "b": 6.771, "c": 9.953, "alpha": 94.79, "beta": 92.14, "gamma": 118.1}, "sites": [["Sr", "2i", 0.1872, 0.3731, 0.1173], ["C", "2i", 0.0859, 0.8248, 0.1953], ["C", "2i", 0.1693, 0.8041, 0.3348], ["C", "2i", 0.1934, 0.9584, 0.4428], ["C", "2i", 0.2449, 0.925, 0.5726], ["C", "2i", 0.2754, 0.6069, 0.474], ["C", "2i", 0.2863, 0.7446, 0.5895], ["C", "2i", 0.35, 0.7045, 0.7279], ["O", "2i", 0.0493, 0.9884, 0.181], ["O", "2i", 0.0533, 0.6724, 0.1026], ["O", "2i", 0.298, 0.7976, 0.8282], ["O", "2i", 0.4577, 0.2565, 0.9651], ["O", "2i", 0.4516, 0.586, 0.735], ["N", "2i", 0.213, 0.6311, 0.3497], ["H", "2i", 0.1687, 0.1004, 0.4225], ["H", "2i", 0.2548, 0.0372, 0.6598], ["H", "2i", 0.3155, 0.4697, 0.4838], ["H", "2i", 0.377, 0.1166, 0.9048], ["H", "2i", 0.4472, 0.7714, 0.9645]], "relaxed_in": "r²SCAN+rVV10", "starting_structure": "a measured one from the Crystallography Open Database"}, "ground_state": {"method": "r²SCAN+rVV10", "program": "dft", "energy_above_hull_meV_per_atom": 161, "magnetic_order": "none"}, "notes_on_the_results": {"notes": ["The holes are so heavy that they may hop rather than move in bands, which the calculation assumes.", "The bands have a gap of 3.38 eV, against a gap of 3.38 eV without spin–orbit coupling.", "Within 0.3 eV of their top, the valence bands have maxima at the zone-boundary point k = (0.5, 0, 0) (one valley), at the zone-boundary point k = (0.5, 0, 0) (one valley, 0.17 eV lower) and at the zone-boundary point k = (0, 0, 0.5) (one valley, 0.22 eV lower). Here k is in the reciprocal axes of the conventional cell. Valleys with a barrier of under 15 meV between them count as one. Where two bands cross, the interpolation can make the crossing look like a valley.", "The sums count the calculated bands' states within 1.2 eV of the band edges, with BoltzTraP2's limit on the Fermi function's argument (fd._FD_XMAX) set to 60. For the second set, our script finds the mean squared velocity at each energy in bins of 0.005 meV, on up to eight randomly shifted k-meshes.", "BoltzTraP2 interpolated the bands from 548 k-points that symmetry leaves distinct, and misses further points near the edges by about 1 meV. The crystal's lattice planes lie up to 9.9 Å apart, so each k-point near a band edge was put on a line of 16 across the zone, at right angles to those planes. As a check, the sums were repeated with lines of half as many, and with a Fourier series that is smoother from one line to the next, each time with other random shifts. That changes the given tables of Seebeck coefficients and conductivities by 3% or less, with a coefficient's size taken as at least 86 μV/K and at most 500.", "The highest power factor is sought among the dopings of 10¹⁷ to 10²¹ per cm³ that give the coefficient the carriers' own sign, and leave the Fermi level within 0.5 eV of the gap. At 600 and 900 K it is still rising at one of those limits."]}, "run_times": {"this_property": ["r²SCAN single point, 2 runs (38 atoms): 9 s (32 k-points) and 18 s (120 k-points) on 16 vCPUs (AMD EPYC).", "r²SCAN single point with band energies, 3 runs (38 atoms, 32 k-points): from 8 s (bands at 15 k-points) to 21 s (bands at 104 k-points) on 16 vCPUs (AMD EPYC), summing to 40 s.", "r²SCAN+SOC single point with band energies, 2 runs (38 atoms, 32 k-points): 34 s (bands at 47 k-points) and 49 s (bands at 62 k-points) on 16 vCPUs (AMD EPYC).", "r²SCAN+SOC single point with band energies, 2 runs (38 atoms, 32 k-points): 4.6 min (bands at 243 k-points) and 5.2 min (bands at 242 k-points) on 16 vCPUs (Intel Xeon).", "BoltzTraP2, band interpolation and Boltzmann transport, 3 runs (38 atoms, 20 bands): from 15 s (276 irreducible k-points) to 26 s (548 irreducible k-points) on 4 vCPUs (AMD EPYC), summing to 64 s.", "BoltzTraP2, band interpolation and search for valleys (38 atoms, 20 bands, 69 irreducible k-points): 2 s on 4 vCPUs (AMD EPYC).", "Together these used 3.3 vCPU-hours."]}}